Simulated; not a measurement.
{"formula": "Mn23C6", "space_group": "Fm-3m", "property": "vacancy", "of": {"defect": "C vacancy", "charge": 0}, "method": {"name": "r²SCAN supercell, relaxed in a fixed cell", "program": "dft", "known_error": "In 25 pure metals the vacancy's energy was 0.3 eV from the measured one on average and up to 1.1 eV off; no alloy or metallic compound was checked, and of magnetic compounds only two oxides, whose O vacancies were 0.3 and 0.9 eV too high."}, "notes": ["It is in a ferrimagnetic supercell of 116 atoms that repeats every 10.6 Å.", "In the compound the chemical potential of C is at most its element's, and wherever it is lower, the vacancy costs less by as much.", "The remaining notes are on the crystal's structure and ground state.", "A non-collinear magnetic order, of which none was calculated, may be lower.", "r²SCAN can give a metal moments that are too large, or that the real one lacks, and can choose the wrong order.", "r²SCAN's large moments on Mn made several metals' volumes over 5% too large in our tests."], "caution": "The crystal's structure or ground state is in some doubt; see the notes after the results.", "values": {"formation_energy_with_its_atom_put_in_its_element_eV": 1.19, "the_same_with_no_atom_moved_eV": 1.26, "element_as": "graphite (space group P6_3/mmc)", "change_of_net_moment_muB": 2.4}, "structure": {"cell": {"a": 10.651}, "sites": [["Mn", "4a", 0, 0, 0], ["Mn", "8c", 0.25, 0.25, 0.25], ["Mn", "32f", 0.384, 0.384, 0.384], ["Mn", "48h", 0, 0.1687, 0.1687], ["C", "24e", 0.2832, 0, 0]], "relaxed_in": "r²SCAN", "starting_structure": "a measured one from the Crystallography Open Database"}, "ground_state": {"method": "r²SCAN", "program": "dft", "energy_above_hull_meV_per_atom": 94, "magnetic_order": "ferrimagnetic", "kind_of_order_is_decided_in_this_method": false}, "notes_on_the_results": {"notes": ["A magnetic order or a slight distortion makes its C atoms unlike, and this is the cheapest that was calculated.", "Relaxing moves the nearest atoms: 8 Mn by between 0.06 Å inwards and 0.06 Å outwards.", "A learned potential (PET-OMat) gave DFT its first guesses, and found no other low minimum by pushing the atoms around this vacancy. Also relaxed: another C, 0.15 eV higher (its largest move is Mn's 0.07 Å). That comparison is only on the relaxation's coarser k-points.", "The remaining notes are on the crystal's structure and ground state.", "The magnetic order is undecided, since the lowest states are too close to rank with confidence.", "In its magnetic order, a distortion strains the crystal by up to 0.4% and shifts atoms by up to 0.10 Å, which is averaged out in the structure that is given."]}, "run_times": {"this_property": ["Choice of a supercell: 1 s on 16 vCPUs (AMD EPYC).", "The learned potential PET-OMat, relaxations of a supercell with a vacancy (115 atoms, 2 defect positions): 94 s on 16 vCPUs (AMD EPYC).", "r²SCAN relaxation in a fixed cell, 3 runs (3×3×3 k-mesh, spin-polarised): from 4.3 min (116 atoms, 5 steps) to 8.2 min (115 atoms, 6 steps) on 16 vCPUs (AMD EPYC), summing to 17 min.", "r²SCAN single point, 5 runs (spin-polarised): from 27 s (29 atoms, 108 k-points) to 10 min (115 atoms, 128 k-points) on 16 vCPUs (AMD EPYC), summing to 19 min.", "Together these used 10 vCPU-hours.", "Its runs, timed or not, include those on the perfect crystal, but not any shared ones behind its element's energy."]}}